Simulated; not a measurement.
{"formula": "MgZnO2", "space_group": "Pmc2_1", "property": "a dopant's or impurity's charge states, levels and formation energy", "of": {"defect": "interstitial K"}, "series": ["Guests between the atoms in MgZnO2 (Pmc2_1)", "K between the atoms in different crystals"], "results": {"r²SCAN": {"method": {"name": "r²SCAN supercell at one k-point, searched from several starting structures in PBEsol, corrected for its size, and set against HSE06's band edges, with the energies of the states that are stable or nearly so from a larger supercell of 160 atoms", "program": "VASP 6.6.1 for the supercells and the alignment of the band edges, and our DFT code for the host's permittivities, gap in HSE06 and competing phases, with our own scripts for the search, the relaxations and the size correction", "known_error": "As it's run here, against 10 measured levels of interstitials (all in Si or Ge), this method was 0.08 eV off on average, or 7% of the gap (18% at worst), where guessing mid-gap is 27% off. Any that it didn't find in the gap (2) count as at its edge. That passed our mark. The tests of the method as it's run here weren't blind: the calculation, and our rules for which values count, were refined after results on those cases had been seen, though nothing was fitted to them. Formation energies were checked only for 8 interstitial 3d metals in Si, and were 0.43 eV (16%) from measured ones on average, and mostly too low.", "formation_energies": "They are VASP's, all lowered by 0.05 eV, which is our DFT code's difference from it on single points at a charge of +1, each with its own elements. That is because VASP's PAW files here are lighter."}, "values": {"host_band_gap_in_HSE06_eV": 3.87, "stable_charges": [1, 0], "transition_levels": [{"charges": "+1/0", "rests_on": "a hydrogen-like model with r²SCAN's band mass", "above_valence_band_eV": 3.78, "below_conduction_band_eV": 0.08, "kind": "shallow donor"}], "formation_energy_with_fermi_level_at_valence_band_top_eV": {"+1": 0.88, "0": 4.67}, "formation_energy_with_fermi_level_in_mid_gap_eV": 2.82, "growth_for_these_energies": {"favours_the_defect": "most", "chemical_potentials_from_elements_at_0_K_eV": {"K": -0.62}, "in_equilibrium_with": ["the phases into which the crystal would decompose, in its place", "solid KZn₁₃ from the Materials Project", "solid K₂Zn₃O₄ from the Materials Project", "solid ZnO from the Materials Project"]}}, "bader_charges": {"method": "Bader's partition of r²SCAN's density in our DFT code, on VASP's structures and spins, in units of e. They are usually much smaller than formal charges.", "by_the_cell's_charge": {"+1": {"guest": 0.73, "nearest_neighbours": [{"element": "Mg", "count": 2, "mean_charge": 1.73, "in_the_perfect_crystal": 1.74}, {"element": "Zn", "count": 1, "mean_charge": 1.24, "in_the_perfect_crystal": 1.27}, {"element": "O", "count": 5, "mean_charge": -1.48, "in_the_perfect_crystal": -1.5}]}}}, "second_code": {"method": "Our DFT code repeated the stable states in r²SCAN as single points on VASP's structures and spins, with its own PAW files and its own energies of the elements. It then searched each for a lower electronic state, with the spin free and the atoms held. The structures, the band edges, any change in a larger supercell and any hydrogen-like estimate are taken from the first calculation, so those aren't checked.", "formation_energy_from_the_elements_in_mid_gap": {"VASP_eV": 2.24, "dft_eV": 2.19, "difference_as_percent": -2.1}, "search_by_charge": {"+1": "It found no state more than 0.05 eV lower."}}}, "HSE06": {"method": {"name": "HSE06 supercell at one k-point, with the atoms relaxed from where r²SCAN left them after a search in PBEsol, and corrected for its size, with r²SCAN's changes of energy in a larger supercell of 160 atoms", "program": "Our DFT code, after the semilocal runs in VASP 6.6.1, with our own scripts for the search, the relaxations and the size correction", "known_error": "As it's run here, against 9 measured levels of interstitials (all in Si or Ge), this method was 0.13 eV off on average, or 12% of the gap (28% at worst), where guessing mid-gap is 26% off. Any that it didn't find in the gap (2) count as at its edge. That missed our pass mark, since it lacked over a fifth of the levels. It gave no value for 1 more. The tests of the method as it's run here weren't blind: the calculation, and our rules for which values count, were refined after results on those cases had been seen, though nothing was fitted to them."}, "values": {"host_band_gap_eV": 3.87, "stable_charges": [1, 0], "transition_levels": [{"charges": "+1/0", "rests_on": "a hydrogen-like model with r²SCAN's band mass", "above_valence_band_eV": 3.78, "below_conduction_band_eV": 0.08, "kind": "shallow donor"}]}}, "DD-RSH-CAM": {"method": {"name": "DD-RSH-CAM supercell at one k-point, with the atoms relaxed from where r²SCAN left them after a search in PBEsol, and corrected for its size, with r²SCAN's changes of energy in a larger supercell of 160 atoms", "program": "Our DFT code, after the semilocal runs in VASP 6.6.1, with our own scripts for the search, the relaxations and the size correction", "known_error": "As it's run here, against 9 measured levels of interstitials (all in Si or Ge), this method was 0.23 eV off on average, or 20% of the gap (54% at worst), and mostly too high, where guessing mid-gap is 26% off. Any that it didn't find in the gap (2) count as at its edge. That missed our pass mark, since it lacked over a fifth of the levels. It gave no value for 1 more. The tests of the method as it's run here weren't blind: the calculation, and our rules for which values count, were refined after results on those cases had been seen, though nothing was fitted to them."}, "values": {"host_band_gap_eV": 5.73, "stable_charges": [1, 0], "transition_levels": [{"charges": "+1/0", "rests_on": "a hydrogen-like model with r²SCAN's band mass", "above_valence_band_eV": 5.65, "below_conduction_band_eV": 0.08, "kind": "shallow donor"}]}}}, "agreement": "The functionals r²SCAN, HSE06 and DD-RSH-CAM agree that this defect can turn positive (a donor level), and that it is stable at a charge of +1 and 0. A level counts here however deep it is, and needn't dope the crystal. The one level that can be compared is (+1/0): r²SCAN, HSE06 and DD-RSH-CAM make it shallow by the same hydrogen-like model, and differ by 1% of the gap. These results aren't independent: the hybrids start from r²SCAN's structures and spins, or from each other's, and try no other charge, and r²SCAN takes HSE06's band edges.", "formation_energy_from_the_elements_in_mid_gap": {"about": "The guest comes from its element at 0 K, and any atom that it replaces returns to its own, so no compound limits their chemical potentials. The Fermi level is in the middle of HSE06's gap, and each method has its own lowest charge there. The elements have r²SCAN's structures and magnetic orders in each method, but for weak moments and moves worth under 0.05 eV, and any change that r²SCAN found in a larger supercell is added in each. Unless it's noted otherwise, the r²SCAN and rev-vdW-DF2 values are VASP's, shifted by our DFT code's difference from it on single points in r²SCAN. The HSE06 value comes from the same code and supercells as its levels, with no dispersion forces. The rev-vdW-DF2 value comes from single points in VASP on r²SCAN's structures and spins, at each charge within 0.5 eV of the lowest in r²SCAN. HSE06's and rev-vdW-DF2's formation energies haven't been checked against measurements.", "r²SCAN": {"program": "VASP, shifted towards our DFT code", "charge": 1, "energy_eV": 2.19}, "HSE06": {"program": "our DFT code", "charge": 1, "energy_eV": 2.59, "by_charge_with_fermi_level_at_valence_band_top_eV": {"+1": 0.66}}, "rev-vdW-DF2": {"program": "VASP, shifted towards our DFT code", "charge": 1, "energy_eV": 2.26}, "agreement": {"on_the_sign": "they agree", "spread_eV": 0.4, "spread_as_percent_of_the_mean_size": 17}}, "explaining_quantities": {"about": "These are for the first supercell, and the charges that came out stable, except those whose energy is only an estimate. Each functional relaxes from the last one's structure, and stops once it's predicted to gain under 8 meV more (16 in r²SCAN, after its first step), so distances may be a few hundredths of an Å off its own minimum, or still the last one's. One k-point can split bonds that should be equal, by as much as 6% for a soft centre in a narrow gap, and so a splitting of that size doesn't show a real distortion. A guest's move off its site may be false too. Orbitals are Kohn–Sham ones at the supercell's one k-point, which misses the band edges, and count from that functional's own valence-band top with no correction for the cell's charge, so they aren't transition levels. The nearest atoms needn't all be bonded.", "host_band_edges_on_r²SCAN's_structure_with_the_mean_potentials_aligned": {"r²SCAN": {"valence_band_top_eV": 0.0, "conduction_band_bottom_eV": 2.66}, "HSE06": {"valence_band_top_eV": -0.92, "conduction_band_bottom_eV": 2.95}}, "host_static_permittivity_in_r²SCAN_principal_values": [6.5, 6.9, 7.7], "r²SCAN": {"moments_and_shares": "within VASP's atomic spheres", "by_charge": {"+1": {"nearest_atoms_Å": {"O": [2.28, 2.47, 2.49, 2.64, 2.71], "Mg": [2.39, 2.71], "Zn": [2.74, 2.81]}, "largest_move_of_a_host_atom_Å": 1.28, "the_cell's_moment_μB": 0, "highest_filled_orbital": {"eV": 0.04, "percent_on_the_guest": 1}, "lowest_empty_orbital": {"eV": 3.45, "percent_on_the_guest": 3}}}}, "HSE06": {"moments_and_shares": "Hirshfeld's and Voronoi's, in our DFT code", "by_charge": {"+1": {"nearest_atoms_Å": {"O": [2.26, 2.46, 2.48, 2.64, 2.72], "Mg": [2.4, 2.71], "Zn": [2.73, 2.81]}, "largest_move_of_a_host_atom_Å": 1.29, "the_cell's_moment_μB": 0, "highest_filled_orbital": {"eV": 0.06, "percent_on_the_guest": 1}, "lowest_empty_orbital": {"eV": 4.68, "percent_on_the_guest": 1}}}}, "DD-RSH-CAM": {"moments_and_shares": "Hirshfeld's and Voronoi's, in our DFT code", "by_charge": {"+1": {"nearest_atoms_Å": {"O": [2.27, 2.45, 2.47, 2.64, 2.7], "Mg": [2.4, 2.69], "Zn": [2.72, 2.8]}, "largest_move_of_a_host_atom_Å": 1.28, "the_cell's_moment_μB": 0, "highest_filled_orbital": {"eV": 0.04, "percent_on_the_guest": 1}, "lowest_empty_orbital": {"eV": 6.56, "percent_on_the_guest": 1}}}}}, "structure": {"host": {"relaxed_in": "r²SCAN", "relaxed_by": "our DFT code", "cell": {"a": 3.265, "b": 5.614, "c": 5.153}, "sites": [["Mg", "2a", 0, 0.1706, 0], ["Zn", "2b", 0.5, 0.333, 0.5002], ["O", "2a", 0, 0.1638, 0.6163], ["O", "2b", 0.5, 0.3324, 0.1146]], "starting_structure": "an ordered model of a disordered alloy, made by putting other elements into a structure from the Materials Project or the Crystallography Open Database and relaxing it with the learned potential PET-OMat"}, "defect_in_r²SCAN": {"supercell_vectors_Å": [[-6.529, 5.614, 5.153], [-6.529, 5.614, -5.153], [-6.529, -5.614, 5.153]], "the_16_nearest_atoms_from_the_guest_by_charge_Å": {"+1": [["O", -0.67, -0.43, -2.14], ["Mg", -0.69, -0.5, 2.23], ["O", -0.66, 1.45, 1.89], ["O", 0.99, -1.42, 1.79], ["O", 0.86, 2.27, -1.04], ["O", 2.46, -0.52, -0.99], ["Mg", -0.7, 1.57, -2.1], ["Zn", 1.05, -1.53, -2.01], ["Zn", 0.93, 2.42, 1.09], ["Mg", 2.61, -0.56, 1.03], ["O", -2.28, -1.41, 1.7], ["O", 2.53, 1.34, 1.5], ["Mg", 2.54, 1.37, -1.6], ["Zn", -2.33, -1.44, -1.85], ["O", -2.21, 2.27, -1.04], ["Zn", -2.22, 2.32, 1.01]]}}}, "notes": {"on all the methods": ["Charges from +1 to −1 were calculated, in a supercell of 64 atoms whose images lie 10.0 Å apart. There, at one mean-value k-point, away from Γ, VASP relaxed 40 defect structures with PBEsol, and then, with r²SCAN, the best at each charge that the defect held. A relaxation stops, often at its first step in the second functional, once it is predicted to gain under 4 meV more in the first or 8 meV in the second (16 after its first step), and that gain is counted. One that runs out of steps may have up to 50 meV left. The size correction (after Kumagai and Oba) uses a static permittivity of 6.5 to 7.7 by axis. Of the structures in PBEsol, 24 began from random places, at a charge of +1. An earlier best structure at each such charge was also relaxed further in PBEsol, towards a tolerance of 0.2 meV. Where PBEsol left other forms near the best there, the lowest few were relaxed in r²SCAN too. That stage found no clearly lower state that is counted. Since the first supercell's size can decide between close structures, two more of them, at a charge of +1, were relaxed in r²SCAN in a larger one too. No clearly lower state came of that.", "Only its likeliest places and some random ones were calculated, so a lower one may have been missed.", "A guest that takes a host atom's site, and leaves that atom between the others, can count as this defect too, but the search often misses such forms. The values aren't compared with those of the two as separate defects, which may cost less.", "Only the nearest neighbours are listed, so longer bonds may be left out.", "Every value leaves out spin–orbit coupling, which in r²SCAN hardly changes the host's gap.", "The host was relaxed with its symmetry kept. On a coarser k-mesh that both codes took, VASP's gap with the supercell's PAW files differs from our DFT code's in HSE06 by −0.040 eV (−1.0%), and in DD-RSH-CAM by −0.059 eV (−1.0%). The conduction-band bottom is set by our DFT code's gap, so depths below it from VASP's cells would change by as much against VASP's own.", "DD-RSH-CAM's share of exact exchange comes from the electronic permittivity in r²SCAN, and wasn't made self-consistent. Fitted to the screening in the random-phase approximation on r²SCAN's bands, its inverse range is 1.39 Å⁻¹.", "The search can still miss a lower structure. In 91 settled defects of a random sample, twelve further random starting structures at each charge that they held lowered the least energy at some Fermi level by over 0.1 eV in 11, in r²SCAN's first supercell. The median of those falls was 0.4 eV (17% of the gap), and the largest 1.9 eV. Counting unstable charges too, 27 of 424 states fell by over 0.1 eV. This record's search had one more round than was tested there, and how often that still misses a structure wasn't measured.", "To scale any error here, 0.1 eV is 2.6% of this crystal's gap in HSE06. The tests and other runs of ours that the methods' notes cite mostly used earlier builds of the programs."], "on r²SCAN": ["Aligned by the mean electrostatic potential, HSE06's valence-band top lies 0.92 eV below r²SCAN's, and its conduction-band bottom 0.29 eV above r²SCAN's, whose gap is 2.66 eV with the supercell's settings. Unless it is said below, a deep level stays put while those edges move, so its depth changes by that edge's shift.", "With r²SCAN, VASP also relaxed the states that are stable or nearly so in a larger supercell, of 160 atoms whose images lie 13.1 Å apart, and corrected them likewise. That changed their energies by +0.32 eV at +1. The results include those changes, while the structures are the first cell's. Any other charge takes the change of the nearest one that was repeated. Counting from the valence-band top, the first cell alone gave (+1/0) shallow, about 0.084 eV from the conduction-band bottom by a hydrogen-like model. A still larger cell might move the formation energy by up to as much again, either way.", "The level (+1/0) is shallow: no deeper state of its electron was found by a search that began in PBEsol, and a hydrogen-like model with a calculated band mass of 0.3 free-electron masses binds it by roughly 0.084 eV.", "At a charge of +1, it has 5 O at 2.28 to 2.71 Å, 2 Mg at 2.39 to 2.71 Å and 1 Zn at 2.74 Å, and one Mg atom has moved 1.3 Å away from it.", "These energies put the crystal 51 meV per atom above its competing phases of other formulas, so it is taken as level with them, which narrows the chemical potentials' range or fixes them. From its element at 0 K, whatever else that would form, it costs 0.63 eV less.", "O₂ is taken as no richer than at 1000 K and 1 bar, and all else is at 0 K. No growth is in equilibrium with so unstable a crystal. ", "HSE06 often makes so wide a gap too narrow, by a few tenths of an eV or, in the widest, by over 2 eV, so levels may lie further from one edge or both than is given, and one just inside the true gap may be missed. The edges' error also passes into the formation energies of charged states, and of those with a shallow or localised carrier.", "The chemical potentials rest on energies at 0 K in r²SCAN, by our DFT code, of the elements, the host and any competing phases, each relaxed within its symmetry and searched for lower magnetic states in small cells. Those phases were picked from lists of known and predicted crystals by earlier calculations and learned potentials' estimates, so one may have been missed. Unmeasured cells that seem to be only the host with a little of the guest weren't counted."], "on HSE06": ["Our DFT code then relaxed the perfect cell and two of the defect's structures in HSE06, on the same lattice. The perfect cell's atoms moved by up to 0.01 Å, which gained 0.01 eV, and the defect's structures were given the same moves beforehand. The valence-band top and the gap of 3.87 eV are HSE06's by our DFT code for the crystal's own cell, whose atoms were relaxed likewise, but on a k-mesh and with its symmetry kept. That hardly changed the gap.", "At each structure's end our DFT code searched for a lower electronic state, with the net spin free. The atoms were held in that search, so it can miss a state that is lower only once they have moved. For the states that count it found none more than 0.03 eV lower.", "With r²SCAN, VASP also relaxed the states that are stable or nearly so in a larger supercell, of 160 atoms whose images lie 13.1 Å apart, and corrected them likewise. That changed their energies by +0.32 eV at +1. HSE06 wasn't run in that cell, and its energies at those charges are given the same changes. Any other charge takes the change of the nearest one that was repeated.", "As the Fermi level rises through the gap, the defect's charge goes from +1 to 0. (+1/0) is shallow: no deeper state of its electron was found, and a hydrogen-like model with a calculated band mass of 0.3 free-electron masses binds it by roughly 0.084 eV. No negative state was found to be stable in the gap.", "Counting from the valence-band top, the study from r²SCAN's energies, in the same gap, has (+1/0) shallow, about 0.084 eV from the conduction-band bottom by a hydrogen-like model.", "At a charge of +1, it has 5 O at 2.26 to 2.72 Å, 2 Mg at 2.40 to 2.71 Å and 1 Zn at 2.73 Å, and one Mg atom has moved 1.3 Å away from it.", "In HSE06 some of the charge is in a band at a charge of 0, so that state is left out.", "The defect's own relaxation in HSE06 gained 0.02 eV at +1.", "These further numbers aren't settled. A state at a charge of 0 isn't counted, since some of the charge is in a band. If it is counted, then by HSE06's own states, at +1 and 0, (+1/0) lies 0.42 eV inside the conduction band. The energy of so spread an electron depends on the cell. At its one k-point, the perfect crystal's lowest empty level lies 0.88 eV above the conduction-band bottom, and the electron gains up to 0.17 eV by exchange with itself.", "A shallow level's depth isn't the hybrid's own, since the model takes the mass and permittivity that the study in r²SCAN used. HSE06 often makes so wide a gap too narrow, by a few tenths of an eV or, in the widest, by over 2 eV, so levels may lie further from one edge or both than is given, and one just inside the true gap may be missed."], "on DD-RSH-CAM": ["Our DFT code then relaxed the perfect cell and two of the defect's structures in DD-RSH-CAM, on the same lattice. The perfect cell's atoms moved by up to 0.01 Å, which gained 0.01 eV, and the defect's structures were given the same moves beforehand. The valence-band top and the gap of 5.73 eV are DD-RSH-CAM's by our DFT code for the crystal's own cell, whose atoms were relaxed likewise, but on a k-mesh and with its symmetry kept. That widened the gap by 0.01 eV. DD-RSH-CAM's share of exact exchange falls from 100% at short range to 30% at long range, which is the inverse of the crystal's electronic permittivity, and is half way between at 0.3 Å.", "At each structure's end our DFT code searched for a lower electronic state, with the net spin free. The atoms were held in that search, so it can miss a state that is lower only once they have moved. For the states that count it found none more than 0.03 eV lower.", "With r²SCAN, VASP also relaxed the states that are stable or nearly so in a larger supercell, of 160 atoms whose images lie 13.1 Å apart, and corrected them likewise. That changed their energies by +0.32 eV at +1. DD-RSH-CAM wasn't run in that cell, and its energies at those charges are given the same changes. Any other charge takes the change of the nearest one that was repeated.", "As the Fermi level rises through the gap, the defect's charge goes from +1 to 0. (+1/0) is shallow: no deeper state of its electron was found, and a hydrogen-like model with a calculated band mass of 0.3 free-electron masses binds it by roughly 0.084 eV. No negative state was found to be stable in the gap.", "Counting from the valence-band top, the study from r²SCAN's energies, in HSE06's gap of 3.9 eV, has (+1/0) shallow, about 0.084 eV from the conduction-band bottom by a hydrogen-like model.", "At a charge of +1, it has 5 O at 2.27 to 2.70 Å, 2 Mg at 2.40 to 2.69 Å and 1 Zn at 2.72 Å, and one Mg atom has moved 1.3 Å away from it.", "In DD-RSH-CAM some of the charge is in a band at a charge of 0, so that state is left out.", "The defect's own relaxation in DD-RSH-CAM gained 0.05 eV at +1.", "These further numbers aren't settled. A state at a charge of 0 isn't counted, since some of the charge is in a band. If it is counted, then by DD-RSH-CAM's own states, at +1 and 0, (+1/0) lies 0.01 eV inside the conduction band. The energy of so spread an electron depends on the cell. At its one k-point, the perfect crystal's lowest empty level lies 0.90 eV above the conduction-band bottom, and the electron gains up to 0.57 eV by exchange with itself.", "A shallow level's depth isn't the hybrid's own, since the model takes the mass and permittivity that the study in r²SCAN used. In our tests on oxides of Zn, Cd or main-group metals, DD-RSH-CAM's gap was usually wider than the measured one, in nine of them by 0.7 eV on average. So this gap may be too wide, and levels may lie nearer one edge or both than is given."]}, "run_times": ["HSE06 single point, with a search for lower states, in our DFT code (64 atoms): 159 s on 8 vCPUs (AMD EPYC).", "HSE06 relaxation, with a search for lower states, in our DFT code, 3 runs (64 to 65 atoms): 133 to 285 s each on 8 vCPUs (AMD EPYC).", "HSE06 band edges of the host in our DFT code (8 atoms): 12 s on 16 vCPUs (AMD EPYC).", "HSE06 relaxation of the host's own cell in our DFT code (8 atoms): 16 s on 8 vCPUs (AMD EPYC).", "HSE06 band edges of the host in our DFT code (8 atoms): 24 s on 8 vCPUs (AMD EPYC).", "DD-RSH-CAM single point, with a search for lower states, in our DFT code (64 atoms): 240 s on 8 vCPUs (AMD EPYC).", "DD-RSH-CAM relaxation, with a search for lower states, in our DFT code, 3 runs (64 to 65 atoms): 191 to 887 s each on 8 vCPUs (AMD EPYC, Intel Xeon).", "DD-RSH-CAM band edges of the host in our DFT code (8 atoms): 14 s on 16 vCPUs (AMD EPYC).", "DD-RSH-CAM relaxation of the host's own cell in our DFT code (8 atoms): 81 s on 8 vCPUs (Intel Xeon).", "DD-RSH-CAM band edges of the host in our DFT code (8 atoms): 54 s on 8 vCPUs (Intel Xeon).", "HSE06 single point of a reference in our DFT code (1 atoms): 16 s on 8 vCPUs (AMD EPYC).", "r²SCAN single point, with a search for lower states, in our DFT code, 2 runs (64 to 65 atoms): 29 to 34 s each on 8 vCPUs (AMD EPYC).", "r²SCAN single point of a reference in our DFT code (1 atoms): 4 s on 8 vCPUs (AMD EPYC)."]}